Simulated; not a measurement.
{"formula": "BaAgGa2Ge", "space_group": "Imm2", "property": "plasma frequency and Fermi velocity", "method": {"name": "r²SCAN", "program": "The DFT code and BoltzTraP2 26.3.1", "known_error": "In our tests on 28 metals, its plasma frequencies missed the measured ones by 13% in the median and were mostly too high, most of all in the magnets Fe and FeSn, at 1.7 and 2.6 times the measured."}, "notes": ["BoltzTraP2 interpolated the bands from 697 irreducible k-points. The sums over the Fermi surface are at 300 K, without spin–orbit coupling. The plasma frequency is Drude's, unscreened. All electrons are taken to have one mean free path λ, which isn't calculated. Correlations that make electrons heavier are left out."], "values": {"plasma_frequency_eV": 3.91, "rms_fermi_velocity_1e5_m_per_s": 6.91, "resistivity_times_mean_free_path_1e-16_ohm_m2": 22.9, "lowest_plasma_frequency_eV": 3.21, "highest_plasma_frequency_eV": 4.55, "resistivity_times_mean_free_path_along_best_axis_1e-16_ohm_m2": 17.4, "resistivity_times_mean_free_path_along_worst_axis_1e-16_ohm_m2": 29.9}, "structure": {"cell": {"a": 4.47, "b": 4.624, "c": 11.001}, "sites": [["Ba", "2a", 0, 0, 0], ["Ag", "2b", 0, 0.5, 0.251], ["Ga", "2a", 0, 0, 0.6205], ["Ga", "2b", 0, 0.5, 0.7467], ["Ge", "2a", 0, 0, 0.383]], "relaxed_in": "r²SCAN", "starting_structure": "a calculated one from the Alexandria database"}, "ground_state": {"method": "r²SCAN", "program": "dft", "energy_above_hull_meV_per_atom": 28, "magnetic_order": "none"}, "notes_on_the_results": {"notes": ["The plasma frequency is 4.55 eV along a, 3.87 along b and 3.21 along c, with a root mean square of 3.91. On their own k-mesh, these sums have 0.28 states per eV and atom at the Fermi level.", "The resistivity times λ is 17.4 × 10⁻¹⁶ Ω m² along a, 24.9 along b and 29.9 along c, with a harmonic mean of 22.9."]}, "run_times": {"this_property": ["r²SCAN single point with band energies, 4 runs (5 atoms, 432 k-points): from 24 s (bands at 105 k-points) to 49 s (bands at 320 k-points) on 4 vCPUs (AMD EPYC), summing to 2.6 min.", "r²SCAN single point with band energies (5 atoms, 432 k-points, bands at 697 k-points): 32 s on 16 vCPUs (AMD EPYC).", "BoltzTraP2, band interpolation and Boltzmann transport, 3 runs (5 atoms): from 8 s (3 bands, 105 irreducible k-points) to 13 s (4 bands, 697 irreducible k-points) on 4 vCPUs (AMD EPYC), summing to 32 s.", "Together these used 21 vCPU-minutes."]}}